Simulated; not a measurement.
{"formula": "Sc2Cr4Cu3C3", "space_group": "C2/c", "property": "relaxed structure and formation energy", "method": {"name": "r²SCAN", "program": "dft", "known_error": "On magnetic metals in our tests, it missed measured formation enthalpies by 0.08 eV per atom and volumes by 2% on average. Its competing phases and elements may have used any of our builds. Put on one zero, their energies agreed within 0.13 meV per atom in nine of ten, but about one magnetic run in fifty ended in another state."}, "notes": ["A learned potential took the relaxation's first steps, and DFT finished it. No distortion of lower symmetry was looked for, except any that an order of spins or orbitals brings, so the crystal may be unstable against one.", "The hull is built from a list of measured and predicted phases of these elements, in the same method. Most of those were relaxed by a learned potential and then loosely by DFT, which in a few left the potential's cell as it was.", "In our tests the cohesive energies of 22 transition metals missed by 0.4 eV per atom on average, and a compound carries its elements' errors in proportion.", "The states at the Fermi level are averaged over about 0.1 eV.", "A label such as Cr1 counts that element's sites, in the structure's order.", "Our list of phases has no other structure of this formula, so none was compared.", "r²SCAN puts the magnetic metals Cr, Fe and Co too low in energy beside many of their compounds, so one that has been made can seem unstable, most of all where that element is among its competing phases. In our tests, the formation energies of CoSb, Co₂P, Zr₂Co, HfCo₂, FeGe, FeSi and Cr₃Si lay about 0.1 to 0.2 eV per atom above measured ones, but those of Pt's alloys with Cr or Fe (CrPt₃, FePt, FePt₃ and Fe₃Pt) lay about as far below.", "r²SCAN can give a metal moments that are too large, or that the real one lacks, and can choose the wrong order."], "structure": {"cell": {"a": 8.854, "b": 5.106, "c": 13.051, "beta": 103.3}, "sites": [["Sc", "8f", 0.0396, 0.0772, 0.8832], ["Cr", "8f", 0.1102, 0.4096, 0.0783], ["Cr", "8f", 0.2295, 0.4204, 0.422], ["Cu", "4e", 0, 0.4203, 0.25], ["Cu", "8f", 0.2467, 0.1593, 0.2508], ["C", "4c", 0.25, 0.25, 0], ["C", "8f", 0.0881, 0.2604, 0.5008]], "relaxed_in": "r²SCAN", "before_relaxation": {"source": "a calculated one from the Open Quantum Materials Database", "space_group": "C2/c", "cell": {"a": 8.843, "b": 5.123, "c": 12.968, "beta": 103.73}, "sites": [["Sc", "8f", 0.0383, 0.0795, 0.882], ["Cr", "8f", 0.1094, 0.4026, 0.0755], ["Cr", "8f", 0.2312, 0.4235, 0.4245], ["Cu", "4e", 0, 0.4189, 0.25], ["Cu", "8f", 0.2478, 0.1606, 0.2518], ["C", "4c", 0.25, 0.25, 0], ["C", "8f", 0.0867, 0.2601, 0.4998]]}}, "values": {"formation_energy_eV_per_atom": -0.193, "energy_above_hull_meV_per_atom": 65, "cohesive_energy_eV_per_atom": 4.9, "band_gap_eV": 0.0, "states_at_fermi_level_per_eV_per_atom": 0.44, "unenhanced_sommerfeld_coefficient_mJ_per_K2_per_mol_of_atoms": 1.03, "density_g_per_cm3": 6.07, "volume_Å3_per_atom": 11.96, "magnetic_order": "antiferromagnetic", "kind_of_order_is_decided_in_this_method": true, "net_moment_μB_per_formula_unit": 0.0, "dimensions_of_bonding": 3, "is_polar": false, "nearest_neighbours_Å": {"Cr–C": 1.93, "Sc–C": 2.28, "Cu–Cu": 2.55}, "neighbours": {"Sc": "3 C (1 at 2.28 and 2 at 2.29 Å), 8 Cr at 2.90 to 3.05 Å, 6 Cu at 2.98 to 3.16 Å and 2 Sc at 3.37 and 3.39 Å", "Cr1 and Cr2": "3 C at 1.93 to 1.97 Å, 3 Cu at 2.61 to 2.66 Å, 5 Cr at 2.64 to 3.01 Å and 4 Sc at 2.90 to 3.05 Å", "Cu1 and Cu2": "4 Cu at 2.55 to 2.56 Å, 4 Cr at 2.61 to 2.66 Å and 4 Sc at 2.98 to 3.16 Å", "C1 and C2": "4 Cr at 1.93 to 1.97 Å and 2 Sc at 2.28 to 2.29 Å [CCr₄Sc₂ octahedron, angles 85 to 100°]"}, "lowest_mixture_of_other_formulas": [{"formula": "Sc2Cr2C3", "space_group": "C2/m", "share_of_atoms": 0.583, "formation_energy_eV_per_atom": -0.442, "structure_is_by_analogy": true}, {"formula": "Cu", "share_of_atoms": 0.25}, {"formula": "Cr", "share_of_atoms": 0.167}], "energy_above_that_mixture_meV_per_atom": 65}, "notes_on_the_results": {"notes": ["Through its 3 C, Sc shares edges with 1 Sc and 2 Cr, and corners with 1 Sc (Sc–C–Sc 180°) and 8 Cr. Through its 3 C, each Cr shares edges with 1 Sc and 2 Cr, and corners with 4 Sc and 5 Cr (Cr–C–Cr 95 to 180°). That count leaves out Cu.", "The formation energy is relative to hcp Sc (ferromagnetic in r²SCAN, unlike the real metal; the moments lower that metal by about 40 meV per Sc atom), antiferromagnetic bcc Cr, fcc Cu and graphite."]}, "run_times": {"relaxation_and_ground_state": ["The learned potential PET-OMat, first guess at the structure, which DFT may not use (24 atoms): 9 s on 4 vCPUs (AMD EPYC).", "r²SCAN single point (24 atoms, 36 k-points, spin-polarised): 61 s on 4 vCPUs (Intel Xeon).", "r²SCAN single point, 60 runs: from 10 s (24 atoms, 160 k-points, light settings) to 13 min (24 atoms, 160 k-points, spin-polarised, light settings) on 16 vCPUs, summing to 2.9 h.", "r²SCAN relaxation, 3 runs (spin-polarised): from 75 s (24 atoms, 144 k-points, 6 steps) to 3.0 min (48 atoms, 72 k-points, 7 steps) on 16 vCPUs (Intel Xeon), summing to 6.2 min.", "r²SCAN single point (24 atoms, 160 k-points, spin-polarised, light settings): 2.2 min on 16 vCPUs (Intel Xeon).", "r²SCAN single point with band energies (48 atoms, 150 k-points, bands at 150 k-points, spin-polarised): 5.0 min on 16 vCPUs (Intel Xeon).", "Together these used 50 vCPU-hours."]}}